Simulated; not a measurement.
{"formula": "ErCo(CN)6", "space_group": "P6_3/mmc", "property": "electric field gradients and quadrupole couplings", "method": {"name": "r²SCAN", "program": "our DFT code", "known_error": "In our tests on 74 crystals, 83 quadrupole couplings of various elements lay typically 10% from the measured ones, and within 25% four times in five, though small ones can be far off."}, "notes": ["The gradients are for atoms at rest. Vzz is the tensor's principal value of largest size. A coupling is the size of eQVzz/h, for the isotope's tabulated quadrupole moment Q (Stone, IAEA, INDC(NDS)-0833, 2021).", "Any hyperfine field from the 4f moments of Er is left out.", "The remaining notes are on the crystal's structure and ground state.", "Er is calculated as trivalent, with its 4f electrons held in the core, so their moment and levels are left out. Its PAW file is pslibrary's, regenerated with an added f projector that was set by agreement with VASP.", "The gap in r²SCAN is usually too narrow, but the 4f levels that are left out, above all Pr's and Tb's, can really lie inside a wide gap, and make the real one narrower still.", "r²SCAN puts the magnetic metals Cr, Fe and Co too low in energy beside many of their compounds, so this crystal's energy above the hull may be too high."], "values": {"sites": {"Er": {"Vzz_1e21_V_per_m2": null}, "Co": {"Vzz_1e21_V_per_m2": -0.184, "asymmetry": 0.0, "Vzz_axis": "along c", "isotope": "59Co", "quadrupole_coupling_size_MHz": 1.87, "highest_NQR_line_MHz": 0.4}, "C": {"Vzz_1e21_V_per_m2": -5.65, "asymmetry": 0.06}, "N": {"Vzz_1e21_V_per_m2": -5.34, "asymmetry": 0.01, "isotope": "14N", "quadrupole_coupling_size_MHz": 2.64, "highest_NQR_line_MHz": 1.99}}}, "structure": {"cell": {"a": 7.368, "c": 12.926}, "sites": [["Er", "2c", "1/3", "2/3", 0.25], ["Co", "2a", 0, 0, 0], ["C", "12k", 0.119, 0.238, 0.0838], ["N", "12k", 0.1921, 0.3842, 0.1369]], "relaxed_in": "r²SCAN", "starting_structure": "a measured one from the Crystallography Open Database"}, "ground_state": {"method": "r²SCAN", "program": "our DFT code", "energy_above_hull_meV_per_atom": 234, "magnetic_order_without_4f_moments": "none"}, "notes_on_the_results": {"notes": ["In 10²¹ V/m², Vzz comes out as −22.1 (asymmetry 0.00) at Er. That isn't given as a value, since the 4f electrons are frozen as a round shell, which leaves out their own gradient.", "By Löwdin's projections, Co's d orbitals hold 7.60 electrons, and dxy + dx²−y² − (dxz + dyz)/2 − dz² is 0.00, with z along the axis of Vzz. These counts move charge from anions to cations, so they compare only between sites with like neighbours, and to about 0.03 electron. A positive imbalance makes Vzz more positive, but uneven p orbitals, which aren't counted, often outweigh it."]}, "run_times": {"this_property": ["Our DFT code, r²SCAN single point with electric field gradients (28 atoms, 75 k-points): 21 s on 4 vCPUs (AMD EPYC).", "Our DFT code, r²SCAN single point (28 atoms, 75 k-points): 28 s on 4 vCPUs (AMD EPYC).", "Together these used 3.3 vCPU-minutes."]}}